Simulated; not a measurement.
{"formula": "MgPdAgZn", "space_group": "F-43m", "property": "orbital make-up of the electronic states", "method": {"name": "r²SCAN, with Löwdin's projections of the states", "program": "our DFT code", "known_error": "In our tests on 61 crystals, our DFT code and VASP agreed within 0.05 eV on a centre and 1 point on a share nine times in ten, but another choice of orbitals often changes a share by 10 to 60% of itself, and typically moves a centre by 0.1 eV, or by 0.3 for an early metal's d and 0.7 for a metal's p."}, "notes": ["Our DFT code projects the states on free atoms' orbitals, made orthogonal by Löwdin's method, and our own script averages over energy, so counts and shares are approximate.", "A shell's centre is the mean energy of the middle 80% of its filled states, over all its element's atoms, and its marks are the means around their 10% and 90% points. Its count includes its share of the bonds, so a formally empty shell has one too.", "In our tests against measurement (in arXiv:1505.05245 and arXiv:2007.11150), r²SCAN put the d states of Zn and Cd 1.6 to 3.2 eV too high.", "Energies are from the Fermi level, and states are counted down to −12 eV, or −17 for Zn 3d. A shell may have gaps between its marks, so its centre is a mean and needn't be a level. Weight in a distant band can pull a mark far out, and the centre too.", "Densities of states are of both spins, and are converged to about 5%, except beside narrow peaks and in dips. Those at the Fermi level are averaged over about 0.1 eV, so beside a steep edge they take in its tail."], "caution": "Some of these results are doubtful; see the notes after them.", "values": {"filled_shells": {"Pd 4d": {"electrons_per_atom": 9.6, "centre_eV": -3.1, "lower_mark_eV": -4.7, "upper_mark_eV": -2.2}, "Ag 4d": {"electrons_per_atom": 9.9, "centre_eV": -5.5, "lower_mark_eV": -6.5, "upper_mark_eV": -4.3}, "Zn 3d": {"electrons_per_atom": 10.0, "centre_eV": -7.51, "lower_mark_eV": -7.6, "upper_mark_eV": -6.9}}, "states_at_the_fermi_level_per_eV_per_atom": 0.3, "mean_states_per_eV_per_atom_in_ranges_from_the_fermi_level": {"−1.5 to 0 eV": 0.32, "−0.3 to 0 eV": 0.32, "0 to 0.3 eV": 0.3, "0 to 1.5 eV": 0.26}, "shares_at_the_fermi_level_percent": {"Pd 4d": 14, "Ag 4d": 3, "the rest": 82}, "states_at_the_fermi_level_per_eV_per_atom_of_its_element": {"Pd 4d": 0.17, "Ag 4d": 0.038, "Zn 3d": 0.005}}, "structure": {"cell": {"a": 6.291}, "sites": [["Mg", "4a", 0, 0, 0], ["Pd", "4c", 0.25, 0.25, 0.25], ["Ag", "4d", 0.75, 0.75, 0.75], ["Zn", "4b", 0.5, 0.5, 0.5]], "relaxed_in": "r²SCAN", "starting_structure": "a calculated one from the Open Quantum Materials Database"}, "ground_state": {"method": "r²SCAN", "program": "our DFT code", "energy_above_hull_meV_per_atom": 32, "magnetic_order": "none"}, "notes_on_the_results": {"notes": ["Within 1.5 eV of the Fermi level the density of states, per eV and atom and averaged over about 0.1 eV, is highest (0.38) at −0.80 eV. Within 1.5 eV of the Fermi level it is lowest (0.19) at the lower end of that range.", "The rest of the states lies in shells that aren't named, such as most elements' outer s, or in no orbital, as between the atoms. At the Fermi level it is so large that the named shells are a poor description. Most metals' empty p shells aren't projected on, so their neighbours' counts and shares take in part of that weight."]}, "run_times": {"this_property": ["Our DFT code, r²SCAN single point with density of states (4 atoms, 10×10×10 k-mesh, 18×18×18 k-mesh for the density of states): 19 s on 4 vCPUs (AMD EPYC)."]}}